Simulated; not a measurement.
{"formula": "NaGaO2", "space_group": "Pna2_1", "property": "point defect", "of": {"defect": "N on O's site", "site": ["O", "4a", 0.1124, 0.1632, 0.4353]}, "method": {"name": "r²SCAN supercell at one k-point, searched from several starting structures in PBEsol, relaxed in VASP, given its energies by single points in our DFT code, corrected for its size, and set against HSE06's band edges", "program": "VASP 6.6.1 for the supercells' structures, with our DFT code for their energies, our DFT code for the band edges and the permittivity, and pydefect 0.10.1 for the correction", "known_error": "Twenty-four acceptors' levels were 0.26 eV from measured ones on average, and mostly too deep; formation energies were 0.5 eV off for Schottky and Frenkel pairs, nearly all in halides, and a like calculation of neutral oxygen vacancies was 0.8 eV off. All those tests but the oxygen vacancies' had VASP's energies for the supercells, and not our DFT code's. The cells weren't relaxed again in our DFT code, which would usually change the energies only slightly. A capture's relaxation and emission peak are more sensitive to that."}, "notes": ["Charges from +1 to −1 were calculated, in a supercell of 64 atoms whose images lie 10.5 Å apart. There, at one mean-value k-point, away from Γ, VASP relaxed twelve defect structures with PBEsol, and then, with r²SCAN, the best at each charge that the defect held. A relaxation stops, often at its first step in the second functional, once it is predicted to gain under 4 meV more in the first or 8 meV in the second, and that gain is counted. One that runs out of steps may have up to 50 meV left. The size correction (after Kumagai and Oba) uses a static permittivity of 5.3 to 6.8 by axis. Of two sites it is on the one that is lowest at a charge of −1, by 0.09 eV in PBEsol. Its other charges were started only there, and on another site its levels may differ.", "N₂ and O₂ are taken as no richer than at 1000 K and 1 bar, and all else is at 0 K.", "Each charge's spin was chosen at a k-point that splits degenerate levels, and in PBEsol unless another came close there, so a higher one may be the true one. Only the nearest neighbours are listed, so longer bonds may be left out. HSE06 often makes so wide a gap too narrow, by a few tenths of an eV or, in the widest, by over 2 eV, so levels may lie further from one edge or both than is given, and one just inside the true gap may be missed. The edges' error also passes into the formation energies of charged states, and of those with a shallow or localised carrier.", "The remaining notes are on the crystal's structure and ground state.", "The gap in r²SCAN is typically 20 to 30% too narrow, by our tests."], "values": {"host_band_gap_eV": 4.66, "stable_charges": [1, 0, -1], "transition_levels": [{"charges": "+1/0", "above_valence_band_eV": 1.14, "below_conduction_band_eV": 3.52}, {"charges": "0/-1", "above_valence_band_eV": 3.11, "below_conduction_band_eV": 1.55}], "formation_energy_with_fermi_level_at_valence_band_top_eV": {"+1": null, "0": 2.18, "-1": 5.29}, "formation_energy_with_fermi_level_in_mid_gap_eV": 2.18, "growth_for_these_energies": {"favours_the_defect": "most", "chemical_potentials_from_elements_at_0_K_eV": {"N": -1.03, "O": -3.81}, "in_equilibrium_with": ["N₂ gas at 1000 K and 1 bar", "solid GaN from the Materials Project", "solid Na₈Ga₂O₇ from the Materials Project"]}, "unpaired_electrons": {"+1": null, "0": 1, "-1": 0}, "capture_of_a_carrier": {"charge_before": -1, "captures": "hole", "zero_phonon_line_eV": 3.11, "relaxation_energy_eV": 0.92, "mean_phonon_energy_meV": 54, "huang_rhys_factor": 16.9, "classical_barrier_to_nonradiative_capture_eV": 1.3, "emission_peak_if_radiative_eV": 2.19, "emission_width_at_300_K_eV": 0.6}}, "structure": {"cell": {"a": 5.516, "b": 7.189, "c": 5.284}, "sites": [["Na", "4a", 0.0673, 0.1225, 0], ["Ga", "4a", 0.0639, 0.6262, 0.0159], ["O", "4a", 0.0398, 0.5888, 0.3617], ["O", "4a", 0.1124, 0.1632, 0.4353]], "relaxed_in": "r²SCAN", "starting_structure": "a measured one from the Crystallography Open Database"}, "ground_state": {"method": "r²SCAN", "program": "our DFT code", "energy_above_hull_meV_per_atom": 0, "magnetic_order": "none"}, "notes_on_the_results": {"notes": ["Aligned by the mean electrostatic potential, HSE06's valence-band top lies 0.76 eV below r²SCAN's, and its conduction-band bottom 0.34 eV above r²SCAN's, whose gap is 3.56 eV with the supercell's settings. Unless it is said below, a deep level stays put while those edges move, so its depth changes by that edge's shift.", "The formation energies and levels are from single points in our DFT code with r²SCAN, at the same k-point, on the structures that VASP relaxed: the perfect cell's and the defect's at charges of +1, 0 and −1. The elements' energies are our DFT code's too, as the chemical potentials are. The structures, the spins, the orbitals that decide which states count and the relaxation that follows a capture are VASP's. So are r²SCAN's own gap and band edges above, and the energy by which the perfect crystal traps a carrier, which therefore compares only roughly with the energies here.", "At a charge of −1, it has 2 Ga at 1.83 Å and 2 Na at 2.27 to 2.33 Å, where O had 2 Ga at 1.85 Å and 2 Na at 2.31 to 2.33 Å. At a charge of 0, with one unpaired electron and 85% of the atoms' spin on one N, it has 2 Ga at 1.90 Å and 2 Na at 2.36 to 2.43 Å, where O had 2 Ga at 1.85 Å and 2 Na at 2.31 to 2.33 Å. At a charge of +1, with two unpaired electrons and 77% of the atoms' spin on one N, it has 2 Ga at 1.98 Å and 2 Na at 2.59 to 2.62 Å, where O had 2 Ga at 1.85 Å and 2 Na at 2.31 to 2.33 Å.", "At a charge of −1 the defect can capture a hole from the valence-band top, which frees 3.11 eV. The atoms then move, by 2.2 amu^½ Å in mass-weighted distance, and give 0.92 eV to phonons, so the emission peaks at 2.19 eV. Of that relaxation, 0.38 eV is the correction for the cell's size, mostly for the ions' polarisation beyond it. The motion and its forces are only those within the cell. By the forces that set off that motion, the phonons' mean energy is 54 meV, and so the Huang–Rhys factor is 17. That makes the band 0.53 eV wide at half its height in the cold, and 0.60 eV at 300 K. The two states' parabolas cross 1.3 eV up, which is the classical barrier to capture without light. Any error in HSE06's gap passes into these energies. Stiff modes rule the phonons' mean energy, so the Huang–Rhys factor is a lower bound. The hole is taken from its band's edge, though by this method it first traps itself in this crystal, by 0.68 eV, which would lower the zero-phonon line by as much. In our tests in GaN, this method's emission peaks were 0.15 to 0.9 eV too low.", "With two or more holes, this defect may have a lower structure than the search found, since the atoms around it can then bond or move in more ways than were tried. So the values that this is likeliest to change aren't given, and the others are for the structures that were found."]}, "run_times": {"this_property": ["Our DFT code, r²SCAN single point, 5 runs: from 7 s (16 atoms, 48 k-points) to 34 s (64 atoms, 1 k-point, spin-polarised, charged cell) on 4 vCPUs, summing to 1.7 min.", "Our DFT code, HSE06 single point with band energies (16 atoms, 36 k-points, bands at 1 k-point): 28 s on 16 vCPUs (Intel Xeon).", "Our DFT code, r²SCAN single point with band energies (16 atoms, 96 k-points, bands at 4 k-points): 17 s on 4 vCPUs (Intel Xeon 6975P-C).", "Our DFT code, r²SCAN DFPT Γ-point phonons, permittivity and Born charges with their ground state (16 atoms, 48 k-points, further k-points of its own for the field's response): 1.7 min on 4 vCPUs (Intel Xeon 6975P-C).", "pydefect, finite-size charge corrections, 12 runs: 2 s each on 4 vCPUs (Intel Xeon), summing to 24 s.", "Its runs, timed or not, include those on the perfect crystal, and any on an element, but not those behind its hull of competing phases."]}}